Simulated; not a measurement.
{"formula": "C9H5CrNO4", "space_group": "P2_1/c", "property": "point defect", "of": {"defect": "N vacancy"}, "method": {"name": "HSE06 supercell at one k-point, with the atoms held where r²SCAN+rVV10 left them after a search in PBEsol, and corrected for its size", "program": "VASP 6.6.1, with our DFT code for the band gap and the permittivities, and pydefect 0.10.1 for the correction", "known_error": "Seven anion vacancies' levels were 0.5 eV from measured ones on average."}, "notes": ["Charges from +3 to −1 were calculated, in a supercell of 160 atoms whose images lie 11.8 Å apart. There, at one mean-value k-point, away from Γ, VASP relaxed 15 defect structures with PBEsol, and then, with r²SCAN+rVV10, the best at each charge that the defect held. A relaxation stops, often at its first step in the second functional, once it is predicted to gain under 4 meV more in the first or 8 meV in the second, and that gain is counted. One that runs out of steps may have up to 50 meV left. The size correction (after Kumagai and Oba) uses a static permittivity of 3.4 to 5.1 by axis.", "Only the nearest neighbours are listed, so longer bonds may be left out.", "In such a compound of Cr, HSE06's gap may be too wide as well as too narrow, and the levels' depths err with it."], "caution": "Some of these results are doubtful; see the notes after them.", "structure": {"cell": {"a": 8.034, "b": 8.649, "c": 12.199, "beta": 91.98}, "sites": [["N", "4e", 0.229, 0.0442, 0.4038], ["H", "4e", 0.0557, 0.6007, 0.828], ["H", "4e", 0.1303, 0.6673, 0.5582], ["H", "4e", 0.1807, 0.5813, 0.1518], ["H", "4e", 0.1619, 0.1018, 1.0066], ["H", "4e", 0.4654, 0.1627, 0.9863], ["Cr", "4e", 0.4415, 0.5935, 0.8856], ["C", "4e", 0.0283, 0.7469, 0.5693], ["C", "4e", 0.0574, 0.6123, 0.1215], ["C", "4e", 0.074, 0.0108, 0.367], ["C", "4e", 0.1318, 0.2107, 0.9672], ["C", "4e", 0.2584, 0.1826, 0.4509], ["C", "4e", 0.3331, 0.7257, 0.3613], ["C", "4e", 0.3653, 0.1656, 0.6706], ["C", "4e", 0.3974, 0.5524, 0.7389], ["C", "4e", 0.4325, 0.2154, 0.48], ["O", "4e", 0.2458, 0.211, 0.7103], ["O", "4e", 0.2647, 0.6081, 0.3498], ["O", "4e", 0.3665, 0.5343, 0.6466], ["O", "4e", 0.4533, 0.6182, 0.0543]], "relaxed_in": "r²SCAN+rVV10", "starting_structure": "a measured one from the Crystallography Open Database"}, "values": {"host_band_gap_eV": 2.69, "stable_charges": [0, -1], "transition_levels": [{"charges": "0/-1", "above_valence_band_eV": 1.88, "below_conduction_band_eV": 0.82}]}, "ground_state": {"method": "r²SCAN+rVV10", "program": "our DFT code", "energy_above_hull_meV_per_atom": 393, "magnetic_order": "none"}, "notes_on_the_results": {"notes": ["VASP then ran HSE06 on three of the defect's structures and on the perfect cell, with the atoms held. Those are the states that were stable in r²SCAN or might become so, and the hybrid hasn't tested any other charge. The valence-band top is the perfect cell's highest level, moved by r²SCAN's step from its k-point to the true top, and the gap of 2.7 eV is HSE06's by our DFT code.", "As the Fermi level rises through the gap, the defect's charge goes from 0 to −1. (0/−1) lies 1.88 eV above the valence-band top and 0.82 eV below the conduction-band bottom. No positive state was found to be stable in the gap.", "Counting from the valence-band top, the study from r²SCAN+rVV10's energies, in the same gap, has (0/−1) at 1.56 eV.", "At a charge of 0, with one unpaired electron and 76% of the atoms' spin on one Cr, one H atom nearby moves 2.2 Å, into the empty site, and then has 1 C at 1.10 Å, while 2 other H atoms move 1.2 to 1.6 Å, and two C have formed a bond of 1.46 Å. At a charge of −1, one H atom nearby moves 2.2 Å, into the empty site, and then has 1 C at 1.10 Å, while 2 other H atoms move 1.3 to 1.6 Å, and two C have formed a bond of 1.45 Å.", "At a charge of −1, HSE06 leaves a force of 0.9 eV/Å, net of any in the perfect cell, on an atom, so that state might gain up to some tenths of an eV by relaxing.", "The remaining notes are on the crystal's structure and ground state.", "Its volume ends 8% smaller than in the measured structure from which it began. The calculation leaves out thermal and zero-point expansion.", "In our tests on crystals of molecules, so narrow a gap in r²SCAN+rVV10 was typically 25 to 40% narrower than HSE06's."]}, "run_times": {"this_property": ["Our DFT code, r²SCAN single point, 2 runs (80 atoms): 8 s (12 k-points) and 38 s (60 k-points) on 16 vCPUs.", "Our DFT code, r²SCAN single point with band energies, 3 runs (80 atoms): from 21 s (12 k-points, bands at 29 k-points) to 40 s (12 k-points, bands at 81 k-points) on 16 vCPUs, summing to 89 s.", "Our DFT code, HSE06 single point with band energies (80 atoms, 12 k-points, bands at 1 k-point): 5.1 min on 32 vCPUs (Intel Xeon).", "Our DFT code, r²SCAN DFPT Γ-point phonons, permittivity and Born charges with their ground state (80 atoms, 24 k-points, further k-points of its own for the field's response): 14 min on 16 vCPUs (Intel Xeon).", "pydefect, finite-size charge corrections, 22 runs: 2 to 5 s each on 4 vCPUs, summing to 61 s.", "Its runs, timed or not, include those on the perfect crystal, and the semilocal search for the defect's structures."]}}